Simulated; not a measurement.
{"formula": "La2CePuN4", "space_group": "P2/m", "property": "band gap", "method": {"name": "HSE06, without phonons or spin–orbit coupling", "program": "dft", "known_error": "In our tests HSE06 left no gap in two magnets that are measured to have one of about 1 eV or more."}, "notes": ["The calculation keeps the crystal's symmetry, so it could miss a gap that needs orbitals or charges to order, or atoms to pair.", "The remaining notes are on the crystal's structure and ground state.", "r²SCAN leaves the 4f electron of trivalent Ce at the Fermi level, which can make an insulator a metal. A partly filled 4f shell has several states in r²SCAN, and a calculation can end in one that is up to 0.1 eV per atom above the lowest.", "A partly filled 5f shell has several states in r²SCAN, and a calculation can end in one that is up to 0.1 eV per atom above the lowest, with another gap and another ranking of the magnetic orders. In our tests, r²SCAN's volumes for metals with moments on plutonium ran from 6% too small to 10% too large.", "The ground state's moments on plutonium are the spins alone, without the orbital moments that spin–orbit coupling brings. The real moments on plutonium, and their order, may be quite different, and in many such metals they vanish.", "DFT can miss strong correlation in the 5f bands of plutonium, so the real states at the Fermi level may be quite different.", "r²SCAN can give a metal moments that are too large, or that the real one lacks, and can choose the wrong order."], "caution": "Some of these results are doubtful; see the notes after them.", "values": {"band_gap_eV": 0.0}, "structure": {"cell": {"a": 6.26, "b": 3.614, "c": 6.319, "beta": 109.2}, "sites": [["La", "1a", 0, 0, 0], ["La", "1e", 0.5, 0.5, 0], ["Ce", "1f", 0, 0.5, 0.5], ["Pu", "1g", 0.5, 0, 0.5], ["N", "2m", 0.2419, 0, 0.7247], ["N", "2n", 0.2585, 0.5, 0.2765]], "relaxed_in": "r²SCAN", "starting_structure": "a calculated one from the Alexandria database"}, "ground_state": {"method": "r²SCAN", "program": "dft", "energy_above_hull_meV_per_atom": 13, "band_gap_eV": 0.0, "band_gap_with_spin_orbit_eV": 0.0, "magnetic_order": "antiferromagnetic"}, "notes_on_the_results": {"notes": ["HSE06's state is the lower of two that were found with the d or f orbitals filled differently, by 5 meV per atom."]}, "run_times": {"this_property": ["HSE06 single point with band energies (16 atoms, 70 k-points, bands at 12 k-points, spin-polarised): 26 min on 16 vCPUs (Intel Xeon).", "HSE06 single point with band energies (16 atoms, 70 k-points, bands at 12 k-points, spin-polarised): 46 min on 32 vCPUs (Intel Xeon).", "PBEsol+U single point, 3 runs (16 atoms, 8 k-points, spin-polarised): 7 to 47 s each on 4 vCPUs, summing to 89 s.", "PBEsol+U search for the lowest filling of the orbitals (16 atoms, 8 k-points, spin-polarised, light settings): 8.3 min on 4 vCPUs (Intel Xeon).", "Together these used 32 vCPU-hours."]}}